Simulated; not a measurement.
{"formula": "SrCa5O6", "space_group": "C2/m", "property": "point defect", "of": {"defect": "Cl on O's site", "site": ["O", "8j", 0.2433, 0.3281, 0.7462]}, "method": {"name": "r²SCAN supercell at one k-point, searched from several starting structures in PBEsol, relaxed in VASP, given its energies by single points in our DFT code, corrected for its size, and set against HSE06's band edges", "program": "VASP 6.6.1 for the supercells' structures, with our DFT code for their energies, our DFT code for the band edges and the permittivity, and pydefect 0.10.1 for the correction", "known_error": "Twenty donors' levels were 0.15 eV from measured ones on average, but the seven deeper than 0.1 eV were 0.4 off and the worst 1.4; formation energies were 0.5 eV off for Schottky and Frenkel pairs, nearly all in halides, and a like calculation of neutral oxygen vacancies was 0.8 eV off. All those tests but the oxygen vacancies' had VASP's energies for the supercells, and not our DFT code's. The cells weren't relaxed again in our DFT code, which would usually change the energies only slightly."}, "notes": ["Charges from +1 to −1 were calculated, in a supercell of 60 atoms whose images lie 9.7 Å apart. There, at one mean-value k-point, away from Γ, VASP relaxed eleven defect structures with PBEsol, and then, with r²SCAN, the best at each charge that the defect held. A relaxation stops, often at its first step in the second functional, once it is predicted to gain under 4 meV more in the first or 8 meV in the second, and that gain is counted. One that runs out of steps may have up to 50 meV left. The size correction (after Kumagai and Oba) uses a static permittivity of 15.3 to 15.6 by axis. Of two sites it is on the one that is lowest at a charge of +1, by 0.04 eV in PBEsol. Its other charges were started only there, and on another site its levels may differ.", "The remaining notes are on the crystal's structure and ground state.", "The gap in r²SCAN is typically 20 to 30% too narrow, by our tests."], "caution": "Some of these results are doubtful; see the notes after them.", "structure": {"cell": {"a": 5.954, "b": 10.314, "c": 5.949, "beta": 109.48}, "sites": [["Sr", "2a", 0, 0, 0], ["Ca", "2d", 0, 0.5, 0.5], ["Ca", "4g", 0, 0.3334, 0], ["Ca", "4h", 0, 0.1683, 0.5], ["O", "4i", 0.2582, 0, 0.7435], ["O", "8j", 0.2433, 0.3281, 0.7462]], "relaxed_in": "r²SCAN", "starting_structure": "a calculated one from the Alexandria database"}, "values": {"host_band_gap_eV": 5.19, "stable_charges": [1, 0], "further_charges_may_be_stable": true, "transition_levels": [{"charges": "+1/0", "above_valence_band_eV": 5.16, "below_conduction_band_eV": 0.03, "kind": "shallow donor"}], "formation_energy_with_fermi_level_at_valence_band_top_eV": {"+1": -2.15, "0": 3.01}, "formation_energy_with_fermi_level_in_mid_gap_eV": 0.44, "growth_for_these_energies": {"favours_the_defect": "most", "chemical_potentials_from_elements_at_0_K_eV": {"Cl": -4.38, "O": -5.95}, "in_equilibrium_with": ["the phases into which the crystal would decompose, in its place", "elemental Sr", "solid SrO from the Materials Project", "solid Sr₄OCl₆ from the Materials Project"]}}, "ground_state": {"method": "r²SCAN", "program": "our DFT code", "energy_above_hull_meV_per_atom": 19, "magnetic_order": "none"}, "notes_on_the_results": {"notes": ["Aligned by the mean electrostatic potential, HSE06's valence-band top lies 0.73 eV below r²SCAN's, and its conduction-band bottom 0.38 eV above r²SCAN's, whose gap is 4.09 eV with the supercell's settings. Unless it is said below, a deep level stays put while those edges move, so its depth changes by that edge's shift.", "The formation energies and levels are from single points in our DFT code with r²SCAN, at the same k-point, on the structures that VASP relaxed: the perfect cell's and the defect's at a charge of +1. The elements' energies are our DFT code's too, as the chemical potentials are. The structures, the spins, the orbitals that decide which states count and the band masses are VASP's. So are r²SCAN's own gap and band edges above.", "The level (+1/0) is shallow: no deeper state of its electron was found by a search that began in PBEsol, and a hydrogen-like model with a calculated band mass of 0.56 free-electron masses binds it by roughly 0.032 eV.", "At a charge of +1, it has 5 Ca at 2.59 to 2.65 Å and 1 Sr at 2.72 Å, where O had 5 Ca at 2.35 to 2.44 Å and 1 Sr at 2.49 Å.", "These energies put the crystal 19 meV per atom above its competing phases of other formulas, which is within the functional's error, so it is taken as level with them, which narrows the chemical potentials' range or fixes them.", "At a charge of −1 the extra electrons spread widely from each of the search's usual starting structures that settled in PBEsol, whose conduction band lies too low. So four distorted starting structures were relaxed again at a k-point where that band lies 0.58 eV higher. None gave a settled structure with those electrons localised in the gap. A DX centre isn't ruled out.", "Cl₂ and O₂ are taken as no richer than at 1000 K and 1 bar, and all else is at 0 K. With the Fermi level less than 2.15 eV above the valence-band top its energy is below zero, so it would form until it had pushed the Fermi level back.", "Only the nearest neighbours are listed, so longer bonds may be left out. HSE06 often makes so wide a gap too narrow, by a few tenths of an eV or, in the widest, by over 2 eV, so levels may lie further from one edge or both than is given, and one just inside the true gap may be missed. The edges' error also passes into the formation energies of charged states, and of those with a shallow or localised carrier."]}, "run_times": {"this_property": ["Our DFT code, r²SCAN single point, 3 runs: from 9 s (12 atoms, 60 k-points) to 17 s (60 atoms, 1 k-point, charged cell) on 4 vCPUs, summing to 41 s.", "Our DFT code, HSE06 single point with band energies (12 atoms, 36 k-points, bands at 1 k-point): 34 s on 16 vCPUs (AMD EPYC).", "Our DFT code, r²SCAN single point with band energies (12 atoms, 5×5×5 k-mesh, bands at 4 k-points): 13 s on 4 vCPUs (AMD EPYC).", "Our DFT code, r²SCAN DFPT Γ-point phonons, permittivity and Born charges with their ground state (12 atoms, 60 k-points, further k-points of its own for the field's response): 26 s on 16 vCPUs (AMD EPYC).", "pydefect, finite-size charge corrections, 10 runs: 2 to 3 s each on 4 vCPUs (AMD EPYC), summing to 29 s.", "Its runs, timed or not, include those on the perfect crystal, and any on an element, but not those behind its hull of competing phases."]}}